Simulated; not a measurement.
{"formula": "BaCo2As2", "space_group": "I4/mmm", "property": "core-level shift in X-ray photoemission", "of": {"line": "As 3d", "reference": "arsenic, in space group 166"}, "method": {"name": "r²SCAN without spin–orbit coupling, with a core electron lifted to the Fermi level on one atom in a supercell of 60 atoms, and the valence electrons relaxed (ΔSCF). Our own script subtracts the reference crystal's result", "program": "VASP 6.6.1", "known_error": "Our only tests on magnets were ten lines of Fe, Co, Ni, NiO, Co₃Sn₂S₂, CuBi₂O₄ and VN (to which r²SCAN gives moments), of which divalent Cu's lay 1.5 eV below the measured one, and the others from 0.7 below to 0.4 above, while in ionic oxides without moments most lines were about 1 eV too high."}, "notes": ["A positive shift is a higher binding energy than the reference's. The initial-state part is from the level's depth in the ground state, and the screening part is positive where the hole is screened less well than in the reference. Satellites, vibrations and surfaces are left out.", "The level's depth is from the crystal's own cell, and the screening part from two runs of the supercell with the same settings, with the hole and without. There the hole's atom is a species of its own, and the others may have softer PAW files.", "The reference was calculated at its measured structure.", "The remaining notes are on the crystal's structure and ground state.", "r²SCAN can give a metal moments that are too large, or that the real one lacks, and can choose the wrong order."], "caution": "Some of these results are doubtful; see the notes after them.", "values": {"binding_energy_from_the_fermi_level_eV": 40.53, "binding_energy_shift_eV": -1.17, "initial_state_part_eV": -1.02, "screening_part_eV": -0.15, "counted_from": "the Fermi level", "reference_counted_from": "the Fermi level"}, "structure": {"cell": {"a": 3.955, "c": 12.639}, "sites": [["Ba", "2a", 0, 0, 0], ["Co", "4d", 0, 0.5, 0.25], ["As", "4e", 0, 0, 0.3467]], "relaxed_in": "r²SCAN", "starting_structure": "a calculated one from the Materials Project"}, "ground_state": {"method": "r²SCAN", "program": "our DFT code", "energy_above_hull_meV_per_atom": 0, "magnetic_order": "antiferromagnetic"}, "notes_on_the_results": {"notes": ["The spins were started in the crystal's antiferromagnetic order. The reference, arsenic, is calculated with no moments allowed, so any shift includes what the moments themselves do.", "In the supercell of the reference, arsenic, the hole raises the Fermi level by 0.2 eV, so these energies may all be too low by up to that much.", "The remaining notes are on the crystal's structure and ground state.", "In its magnetic order, a distortion strains the crystal by up to 1.5%, which is averaged out in the structure that is given."]}, "run_times": {"this_property": ["VASP, r²SCAN ground state with its core levels, 2 runs: 33 s (2 atoms, 5,488 k-points) and 11 min (10 atoms, 480 k-points, spin-polarised) on 16 vCPUs (AMD EPYC).", "VASP, r²SCAN ΔSCF core-level binding energy from a ground state and a core-hole run, 2 runs: 2.6 min (32 atoms, 28 k-points) and 46 min (60 atoms, 3×3×3 k-mesh, spin-polarised) on 16 vCPUs (AMD EPYC).", "Together these used 16 vCPU-hours.", "Its runs, timed or not, include those on its reference."]}}